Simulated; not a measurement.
{"formula": "YMg2Pd4Sn", "space_group": "R-3m", "property": "orbital make-up of the electronic states", "method": {"name": "r²SCAN, with Löwdin's projections of the states", "program": "our DFT code", "known_error": "In our tests on 61 crystals, our DFT code and VASP agreed within 0.05 eV on a centre and 1 point on a share nine times in ten, but another choice of orbitals often changes a share by 10 to 60% of itself, and typically moves a centre by 0.1 eV, or by 0.3 for an early metal's d and 0.7 for a metal's p."}, "notes": ["Our DFT code projects the states on free atoms' orbitals, made orthogonal by Löwdin's method, and our own script averages over energy, so counts and shares are approximate.", "A shell's centre is the mean energy of the middle 80% of its filled states, over all its element's atoms, and its marks are the means around their 10% and 90% points. Its count includes its share of the bonds, so a formally empty shell has one too.", "Energies are from the Fermi level, and states are counted down to −12 eV, or −17 for Y 4d, Sn 5s and Sn 5p. A shell may have gaps between its marks, so its centre is a mean and needn't be a level. Weight in a distant band can pull a mark far out, and the centre too.", "Densities of states are of both spins, and are converged to about 5%, except beside narrow peaks and in dips. Those at the Fermi level are averaged over about 0.1 eV, so beside a steep edge they take in its tail.", "The rest of the states lies in shells that aren't named, such as most elements' outer s, or in no orbital, as between the atoms. Most metals' empty p shells aren't projected on, so their neighbours' counts and shares take in part of that weight.", "The d shell of Y is wide enough to take in part of the neighbours' states, so its weight in the filled states and at the Fermi level can be too high.", "These states are calculated without spin–orbit coupling, which would split Sn 5p."], "values": {"filled_shells": {"Y 4d": {"electrons_per_atom": 2.1, "centre_eV": -2.9, "lower_mark_eV": -4.8, "upper_mark_eV": -0.4}, "Pd 4d": {"electrons_per_atom": 9.5, "centre_eV": -3.4, "lower_mark_eV": -4.6, "upper_mark_eV": -2.2}, "Sn 5s": {"electrons_per_atom": 1.4, "centre_eV": -8.33, "lower_mark_eV": -9.5, "upper_mark_eV": -2.9}, "Sn 5p": {"electrons_per_atom": 3.2, "centre_eV": -3.57, "lower_mark_eV": -5.9, "upper_mark_eV": -0.6}}, "states_at_the_fermi_level_per_eV_per_atom": 0.27, "mean_states_per_eV_per_atom_in_ranges_from_the_fermi_level": {"−1.5 to 0 eV": 0.39, "−0.3 to 0 eV": 0.32, "0 to 0.3 eV": 0.25, "0 to 1.5 eV": 0.36}, "shares_at_the_fermi_level_percent": {"Pd 4d": 24, "Y 4d": 22, "Sn 5p": 15, "Sn 5s": 3, "the rest": 35}, "states_at_the_fermi_level_per_eV_per_atom_of_its_element": {"Y 4d": 0.49, "Pd 4d": 0.13, "Sn 5s": 0.058, "Sn 5p": 0.33}}, "structure": {"cell": {"a": 4.672, "c": 22.532}, "sites": [["Y", "3a", 0, 0, 0], ["Mg", "6c", 0, 0, 0.2485], ["Pd", "6c", 0, 0, 0.1277], ["Pd", "6c", 0, 0, 0.3799], ["Sn", "3b", 0, 0, 0.5]], "relaxed_in": "r²SCAN", "starting_structure": "a calculated one from the Alexandria database"}, "ground_state": {"method": "r²SCAN", "program": "our DFT code", "energy_above_hull_meV_per_atom": 88, "magnetic_order": "none"}, "notes_on_the_results": {"notes": ["Within 1.5 eV of the Fermi level the density of states, per eV and atom and averaged over about 0.1 eV, is highest (0.61) at −0.90 eV. It stays above half of that from −1.08 to −0.12 eV. Within 1.5 eV of the Fermi level it is lowest (0.24) at −1.20 eV."]}, "run_times": {"this_property": ["Our DFT code, r²SCAN single point with density of states (8 atoms, 9×9×9 k-mesh, 17×17×17 k-mesh for the density of states): 26 s on 16 vCPUs (AMD EPYC)."]}}